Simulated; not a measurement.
{"formula": "Na15Pb4", "space_group": "I-43d", "property": "band gap", "method": {"name": "HSE06, without phonons or spin–orbit coupling", "program": "dft", "known_error": "In our tests HSE06 closed several narrow gaps, of up to 0.3 eV, and an optical one of 0.75 eV. A zero can also be false where the real crystal has a lower symmetry."}, "caution": "The crystal's structure or ground state is in some doubt; see the notes after the results.", "values": {"band_gap_eV": 0.0, "sizes_of_the_largest_moments_within_atomic_spheres_μB": {"Pb": 0.11}}, "structure": {"cell": {"a": 13.204}, "sites": [["Na", "12a", 0.375, 0, 0.25], ["Na", "48e", 0.0392, 0.3761, 0.1517], ["Pb", "16c", 0.2083, 0.2083, 0.2083]], "relaxed_in": "r²SCAN", "starting_structure": "a measured one from the Crystallography Open Database"}, "ground_state": {"method": "r²SCAN", "program": "dft", "energy_above_hull_meV_per_atom": 0, "band_gap_eV": 0.0, "band_gap_with_spin_orbit_eV": 0.0, "magnetic_order": "ferromagnetic", "kind_of_order_is_decided_in_this_method": false}, "notes_on_the_results": {"notes": ["Neither spin has a gap at the Fermi level in HSE06.", "The remaining notes are on the crystal's structure and ground state.", "The magnetic order is undecided, since the lowest states are too close to rank with confidence. DFT often gives a metal weak moments that the real one lacks, so this one's may not be real.", "The moments vanish in a run with spin–orbit coupling, so the magnetic order that is given may exist only without it."]}, "run_times": {"this_property": ["HSE06 single point with band energies (38 atoms, 2×2×2 k-mesh, bands at 4 k-points, spin-polarised): 2.7 min on 32 vCPUs (AMD EPYC)."]}}